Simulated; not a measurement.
{"formula": "Y6CoSe5", "space_group": "C2/m", "property": "magnetic moments under pressure", "method": {"name": "r²SCAN, from cells of slightly less and more volume with the shape and atoms relaxed, at 0 K", "program": "dft", "known_error": "In our tests of r²SCAN on three strongly magnetic metals, the net moment's fall with pressure was within 12% of the measured one in two of them, but three times too small in YFe₂, and in 29 crystals whose d ln m/d ln V was 1 or more, another meta-GGA found no magnetic order in half, and typically differed by a factor of two in the rest."}, "notes": ["The remaining notes are on the crystal's structure and ground state.", "r²SCAN can give a metal moments that are too large, or that the real one lacks, and can choose the wrong order."], "structure": {"cell": {"a": 7.102, "b": 12.297, "c": 7.065, "beta": 109.34}, "sites": [["Y", "4i", 0.2243, 0, 0.7694], ["Y", "8j", 0.2293, 0.1527, 0.2311], ["Co", "2a", 0, 0, 0], ["Se", "2d", 0, 0.5, 0.5], ["Se", "4g", 0, 0.3347, 0], ["Se", "4h", 0, 0.1758, 0.5]], "relaxed_in": "r²SCAN", "starting_structure": "a calculated one from the Alexandria database"}, "values": {"log_moment_slope_with_log_volume": -0.9, "hydrostatic_bulk_modulus_GPa": 66.1}, "ground_state": {"method": "r²SCAN", "program": "dft", "energy_above_hull_meV_per_atom": 0, "magnetic_order": "ferrimagnetic"}, "notes_on_the_results": {"notes": ["With 2% less and more volume (steps of 0.02 in ln V), and the shape and atoms relaxed, in the same magnetic order, the pressure changes by +1.39 and −1.25 GPa, which is a bulk modulus of 66.1 GPa. Each 1% of volume changes a by 0.31%, b by 0.37% and c by 0.32%, and the angles too.", "The integral of the spin density's size, which is 0.24 μB per atom, changes by +1.39% when squeezed and by −2.23% when stretched, so d ln m/d ln V is −0.90. The net moment doesn't change."]}, "run_times": {"this_property": ["r²SCAN relaxation in a fixed cell, 7 runs (12 atoms, 288 k-points, spin-polarised): from 99 s (3 steps) to 3.3 min (4 steps) on 16 vCPUs (Intel Xeon), summing to 15 min."]}}